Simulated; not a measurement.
{"formula": "K2PdSb2", "space_group": "Cmcm", "property": "effective masses", "method": {"name": "r²SCAN+rVV10 without spin–orbit coupling or phonons, as the bare bands' conductivity masses, averaged over each edge's carriers at 300 K", "program": "The DFT code and BoltzTraP2 26.3.1", "known_error": "In our tests against HSE06 with spin–orbit coupling, r²SCAN's mean masses were 8% off for the electrons of 12 semiconductors and 13% off for the holes of nine, which were mostly too light."}, "notes": ["A carrier's mass is the harmonic mean over directions.", "The distance to the next band is the least at one k-point, among the states within 0.1 eV of the edge.", "Coordinates of k are in the reciprocal axes of the conventional cell.", "The remaining notes are on the crystal's structure and ground state.", "Without spin–orbit coupling, a narrow gap in r²SCAN+rVV10 of a compound of Sb, Te, Hg or Tl can be too wide as well as too narrow."], "caution": "Some of these results are doubtful; see the notes after them.", "structure": {"cell": {"a": 7.003, "b": 14.514, "c": 6.299}, "sites": [["K", "4c", 0, 0.1958, 0.25], ["K", "4c", 0, 0.5951, 0.25], ["Pd", "4a", 0, 0, 0], ["Sb", "8g", 0.2004, 0.8879, 0.25]], "relaxed_in": "r²SCAN+rVV10", "starting_structure": "a calculated one, made by putting other elements into a structure from the Materials Project or the Crystallography Open Database and relaxing it with the learned potential PET-OMat"}, "values": {"electron_mass_mₑ": 0.57, "electron_masses_by_direction_mₑ": {"along a": 0.22, "along c": 1.7, "along b": 3.8}, "electron_density_of_states_mass_mₑ": 3.5, "effective_density_of_conduction_states_at_300_K_per_cm3": 1.7e+20, "conduction_bottom_at": "near k = (0.53, 0, 0.32)", "distance_to_the_next_conduction_band_eV": 0.0, "hole_mass_mₑ": 1.8, "hole_masses_by_direction_mₑ": {"along c": 0.67, "along b": 8.2, "along a": 10}, "hole_density_of_states_mass_mₑ": 4.9, "effective_density_of_valence_states_at_300_K_per_cm3": 2.7e+20, "valence_top_at": "near k = (0.61, 0, 0)", "distance_to_the_next_valence_band_eV": 0.0}, "ground_state": {"method": "r²SCAN+rVV10", "program": "dft", "energy_above_hull_meV_per_atom": 0, "magnetic_order": "none"}, "notes_on_the_results": {"notes": ["The conduction band comes within 0.02 eV of its bottom at a point near k = (0.5, 0.45, 0.44) too.", "HSE06 puts the conduction bottom near k = (0.5, 0, 0), so the electrons' masses may differ from these.", "HSE06 puts the valence top at zone-boundary point k = (0, 1, 0.5), so the holes' masses may differ from these."]}, "run_times": {"this_property": ["r²SCAN+rVV10 single point with band energies, 6 runs (10 atoms, 90 k-points): from 8 s (bands at 245 k-points) to 15 s (bands at 214 k-points) on 16 vCPUs, summing to 71 s.", "r²SCAN+rVV10 single point with band energies (10 atoms, 90 k-points, bands at 2 k-points): 24 s on 4 vCPUs (Intel Xeon).", "BoltzTraP2, band interpolation and Boltzmann transport (10 atoms, 7 bands, 720 irreducible k-points): 13 s on 4 vCPUs (Intel Xeon).", "Together these used 21 vCPU-minutes."]}}